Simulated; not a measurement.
{"property": "binding energies and charge levels of a defect pair", "host": "cuprite Cu₂O", "formula": "Cu2O", "space_group": "Pn-3m", "defect": "Zn on a site of Cu next to a vacancy of Cu", "symbol": "Zn_Cu–v_Cu", "method": "The defects' values and the gaps are calculated by DFT, and not measured. The main ones are the hybrid HSE06's, with r²SCAN's beside them where those were obtained. The program is the DFT code (and for some runs version 0.2.0), a plane-wave PAW code, at 420 eV, with one mean-value k-point in each supercell. In every functional the cell is held at r²SCAN's lattice, and the host's sites and the distances between them are r²SCAN's. At each charge r²SCAN relaxed many starts in the small cell (sites, bonds made or broken, spins and random moves), and the best of those in the main cell. HSE06 then relaxed the best few at the charges that might be stable, with further starts where a carrier might settle on one atom. Charged cells have Kumagai and Oba's correction (Phys. Rev. B 89, 195205), by our own code, with the static permittivity. Band edges are the perfect crystal's in the same functional, a hybrid's from a coarse mesh plus r²SCAN's change to a fine one, and they aren't shifted to the measured gap. As a check of the size, r²SCAN's lowest structures were relaxed again in the large cell. There is no spin–orbit coupling, dispersion term or vibrational energy. Each run's spin is collinear and fixed. Open shells with no net spin were tried only on dangling bonds in a covalent crystal, or where some moments had turned over by themselves. Holes on separate anions were mostly tried only with parallel spins, so their net spin is undecided.", "known_error": "Against 60 measured levels of pairs, most of them in Si and none a deep one in an oxide, this method's HSE06 missed by 0.09 eV on average and by at most 0.42, so close levels or spins may be in the wrong order, and 14 of the 60 came out metastable or at or beyond a band's edge. Against 18 measured binding energies HSE06 missed by 0.21 eV on average and by at most 0.74, nearly always binding too strongly. Other functionals' values weren't checked against measurements. Levels in wide-gap oxides and nitrides are probably less sure, since they move with the share of exact exchange. The large cell moved about 95% of r²SCAN's levels and bindings by 0.09 eV or less, though it tends to move a layered host's further. Searching 61 defects again, with three times the random moves, found a lower state in HSE06 for 5 of them, by 0.2 to 0.5 eV, and at 7 of 183 stable charges.", "definitions": "The two parts are nearest neighbours of their kinds of site, and an interstitial lies beside its partner or on an atom beside it. A binding energy is the separate parts' energy less the pair's, so it's positive where they attract. At a fixed charge the parts share it in the cheapest way that their counted states allow, which may leave a hole (h⁺) or an electron (e⁻) to the crystal. At a given Fermi level each has its own stable charge, and electrons come and go at that level. A neutral defect is the lowest of its neutral state and its charged ones with their carriers given to the crystal, at the band's edge or self-trapped. Each charge has the lowest sites, shape and spin that were found for it, so a level may join states on unlike sites. Levels are thermodynamic. Stable charges, structures and unlabelled values are HSE06's. A level at or just beyond an edge is of a localised state, and may lie inside the real gap, above all where HSE06's is too narrow. Another functional's values are for the same charges, from its own valence band, and may lie outside its own gap. They're left out where no such state was obtained in it, or its lowest isn't counted. A state isn't counted if a carrier has over 30% of its weight spread on the far half of the atoms, so shallow, hydrogen-like levels are missing, and such a donor or acceptor shows as charged across the gap. Nor is one in which the host breaks down at an extreme charge, by joining its anions with more holes than the parts bring or by further atoms leaving their sites, though most that have a milder charge's shape do count, as do most pairs with v_O at +2. Such states weren't searched in full. A state's energy is its cell's less the perfect cell's, with its electrons exchanged at the valence band's top and no reservoir for its atoms. Its nearest atoms are in Å from its middle. An atom's moment is the spin in its share of the cell, which can be a neighbour's dangling bond's. A small v is a vacancy.", "notes_with_values_in_HSE06_unless_they_name_another_method": ["Some of these results are doubtful; see the notes after them."], "band_gap_eV": {"HSE06": 2.03, "r2SCAN": 0.79}, "binding_energies": {"at_fixed_charge": [{"reaction": "Zn_Cu(+1) + v_Cu(-1) → Zn_Cu–v_Cu(0)", "binding_eV": {"HSE06": 1.52, "r2SCAN": 1.3, "r2SCAN_in_the_large_cell": 1.37}}], "by_fermi_level_in_HSE06": [{"fermi_level": "the valence band's top", "reaction": "Zn_Cu(+1) + v_Cu(0) + e⁻ → Zn_Cu–v_Cu(0)", "binding_eV": {"HSE06": 1.21}}, {"fermi_level": "mid-gap", "reaction": "Zn_Cu(+1) + v_Cu(-1) → Zn_Cu–v_Cu(0)", "binding_eV": {"HSE06": 1.52}}, {"fermi_level": "the conduction band's bottom", "reaction": "Zn_Cu(-1) + v_Cu(-1) → Zn_Cu–v_Cu(0) + 2 e⁻", "binding_eV": {"HSE06": 0.86}}], "between_neutral_defects_in_HSE06": {"binding_eV": {"HSE06": 2.59}, "with_their_carriers_in_the_crystal": []}}, "stable_charges_in_HSE06": [0], "charge_transition_levels": [], "parts_alone": {"Zn_Cu": {"stable_charges_in_HSE06": [1, 0, -1], "charge_transition_levels": [{"transition": "(+1/0)", "above_valence_band_eV": {"HSE06": 1.38, "r2SCAN": 0.5, "r2SCAN_in_the_large_cell": 0.51}, "below_conduction_band_in_HSE06_eV": 0.65}, {"transition": "(0/-1)", "above_valence_band_eV": {"HSE06": 2.01, "r2SCAN": 0.98, "r2SCAN_in_the_large_cell": 0.94}, "below_conduction_band_in_HSE06_eV": 0.02}]}, "v_Cu": {"stable_charges_in_HSE06": [0, -1], "charge_transition_levels": [{"transition": "(0/-1)", "above_valence_band_eV": {"HSE06": 0.32}, "below_conduction_band_in_HSE06_eV": 1.71}]}}, "states": [{"method": "HSE06", "charge": 1, "stable_for_fermi_levels_eV": null, "net_spin_μB": 1, "structure": "One Cu lies between the sites, with 4 O at 1.93 to 2.32 Å and 2 Cu at 2.52 to 2.53 Å. One Zn lies 0.30 Å from a 2-fold site of Cu, with 2 O at 1.84 to 1.85 Å. A 2-fold site of Cu is empty, 1.42 Å from the Cu and 3.30 Å from the Zn. A 2-fold site of Cu is empty, 1.63 Å from the Cu and 3.17 Å from the Zn. The two empty sites are 3.00 Å apart. Those two atoms are 3.12 Å apart. Its largest moments, in μB, are 0.60 on Cu.", "energy_eV": {"HSE06": 9929.816}, "of_which_Kumagai_Oba_correction_eV": 0.022}, {"method": "HSE06", "charge": 0, "stable_for_fermi_levels_eV": [0.0, 2.03], "net_spin_μB": 0, "structure": "One Zn lies between the sites, with 4 O at 2.03 Å. A 2-fold site of Cu is empty, 1.50 Å from the Zn. A 2-fold site of Cu is empty, 1.50 Å from the Zn. The two empty sites are 3.00 Å apart.", "energy_eV": {"HSE06": 9928.707}, "of_which_Kumagai_Oba_correction_eV": 0, "nearest_atoms": ["Zn 0.00 0.00 0.00", "O -0.94 -1.79 0.00", "O -0.94 1.79 0.00", "O 0.95 0.00 1.79", "O 0.95 0.00 -1.79"]}], "search": {"charges_tried": [-2, -1, 0, 1, 2], "r2SCAN_relaxations_in_the_small_cell": 244, "r2SCAN_relaxations_in_the_main_cell": 22, "HSE06_relaxations": 2}, "host_crystal": {"lattice": "relaxed in r²SCAN", "primitive_cell_Å": ["4.2457 0.0000 0.0000", "0.0000 4.2457 0.0000", "0.0000 0.0000 4.2457"], "atoms_Å": ["Cu 0.0000 0.0000 0.0000", "Cu 0.0000 2.1228 2.1228", "Cu 2.1228 2.1228 0.0000", "Cu 2.1228 0.0000 2.1228", "O 1.0614 1.0614 1.0614", "O 3.1842 3.1842 3.1842"], "static_permittivity_in_r2SCAN_xx_yy_zz": [9.2, 9.2, 9.2], "supercells": {"small": {"atoms": 72, "nearest_image_Å": 10.4}, "main": {"atoms": 120, "nearest_image_Å": 12.7, "matrix": [[-2, 1, 2], [2, -2, 1], [2, 1, 2]], "k_point": [0.23, -0.23, 0.25]}, "large": {"atoms": 240, "nearest_image_Å": 15.9}}}, "notes_on_the_results": {"notes_with_values_in_HSE06_unless_they_name_another_method": ["v_Cu(0) has more of the host's atoms off their sites than at -1, so its further carriers may be held by the rearranged host as much as by the defect."]}, "run_times": ["search of many r²SCAN relaxations, four at a time, in the small cell, 9 runs (71 to 72 atoms): 931 to 1,749 s each on 16 vCPUs (AMD EPYC).", "r²SCAN relaxation, in the main cell, 23 runs: 57 to 234 s each on 8 vCPUs (AMD EPYC).", "HSE06 band edges, in the primitive cell (6 atoms): 10 s on 32 vCPUs (AMD EPYC).", "r²SCAN band edges, in the primitive cell, 2 runs (6 atoms): 4 to 7 s each on 32 vCPUs (AMD EPYC).", "HSE06 relaxation, in the main cell, 3 runs: 5 to 15 s each on one H100.", "r²SCAN relaxation, in the large cell, 2 runs: 5 to 6 s each on one H100."]}